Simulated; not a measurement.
{"formula": "NaSr4Sb3O12", "space_group": "P2_1/c", "property": "lattice thermal conductivity", "of": {"temperature_K": 600}, "method": {"name": "the phonons' Boltzmann equation with three-phonon, four-phonon and isotope scattering, and wave-like tunnelling between branches, on forces from r²SCAN", "program": "The DFT code, phono3py 4.13 and FourPhonon 1.3, with our own scripts for the force constants", "known_error": "In our test of r²SCAN near 300 K on 7 crystals with such strongly damped phonons, it was typically a factor of 1.4 from the measured value, and mostly too low."}, "notes": ["The crystal is taken as perfectly ordered, and any mixing of its elements on one kind of site, as in a solid solution, would usually lower the conductivity, and greatly if their masses differ widely.", "The conductivity is a mean over directions, for the perfect lattice as it is at 0 K, whether or not that survives to this temperature.", "The force constants were fitted to the forces in 70 randomly displaced supercells, with Born charges found by perturbation theory with r²SCAN.", "The strongest bonds set the cubic forces' share, which says little of a loosely held atom.", "The carriers' medians are weighted by the heat that each mode carries, and that of the free path needn't be the product of the other two. These medians follow whichever modes still carry the heat, so more scattering can raise them.", "Branches are counted from the lowest at each wavevector.", "The phonons' mesh has 125 wavevectors, and a listed mode's share of the heat is that of all its equivalent wavevectors together. The modes nearest Γ also stand for the longer waves that the mesh misses, so their shares, and those of the lowest frequencies, depend on the mesh. The four-phonon rates are sampled at random, so the lifetime and share of a mode that is scattered mostly that way can be far off.", "Tunnelling between branches is in the conductivity, and is left out of the shares of the heat and of the medians.", "An element's sites are numbered in the order in which the structure lists them.", "Wavevectors q are in the reciprocal axes of the conventional cell.", "The values leave out spin–orbit coupling.", "The remaining notes are on the crystal's structure and ground state.", "The gap in r²SCAN is typically 20 to 30% too narrow, by our tests."], "caution": "Some of these results are doubtful; see the notes after them.", "values": {"conductivity_W_per_m_K": 1.5, "conductivity_by_axis_W_per_m_K": {"a": 1.5, "b": 1.5, "c": 1.5}, "principal_conductivities_W_per_m_K": [1.4, 1.5, 1.5], "isotopically_pure_conductivity_W_per_m_K": 1.5, "conductivity_in_100_nm_grains_W_per_m_K": 1.4, "conductivity_by_axis_within_one_100_nm_grain_W_per_m_K": {"a": 1.4, "b": 1.4, "c": 1.4}, "frequency_below_which_heat_is_carried_in_100_nm_grains_cm-1": {"50%": 57, "90%": 307}, "percent_of_heat_by_the_lowest_three_branches_in_100_nm_grains": 60, "lattice_thermal_diffusivity_mm2_per_s": 0.5, "isochoric_heat_capacity_MJ_per_m3_K": 2.91, "heat_carriers": {"median_free_path_nm": 10, "median_speed_km_per_s": 2.9, "median_lifetime_ps": 2.6, "percent_of_heat_capacity_that_carries_half_the_heat": 0.37}, "frequency_below_which_heat_is_carried_cm-1": {"50%": 50, "90%": 280}, "percent_of_heat_by_frequency_cm-1": {"0 to 50": 50, "50 to 100": 27, "100 to 150": 5, "150 to 200": 4, "200 to 250": 2, "250 to 300": 3, "300 to 350": 2, "350 to 400": 2, "400 to 450": 1, "over 450": 4}, "percent_of_heat_by_branch": {"1": 23, "2": 25, "3": 17, "4": 9, "5": 1, "6": 1, "7 to 120": 25}, "modes_that_carry_the_most_heat": [{"branch": 3, "at": "q = (0, 1/5, 0)", "equivalent_wavevectors": 2, "frequency_cm-1": 50, "speed_km_per_s": 5.7, "lifetime_ps": 4.9, "percent_of_heat": 4.9}, {"branch": 3, "at": "q = (1/5, 0, −1/5)", "equivalent_wavevectors": 2, "frequency_cm-1": 49, "speed_km_per_s": 5.7, "lifetime_ps": 5.0, "percent_of_heat": 4.8}, {"branch": 3, "at": "q = (0, 0, 1/5)", "equivalent_wavevectors": 2, "frequency_cm-1": 48, "speed_km_per_s": 5.6, "lifetime_ps": 4.9, "percent_of_heat": 4.6}, {"branch": 2, "at": "q = (0, 1/5, 0)", "equivalent_wavevectors": 2, "frequency_cm-1": 29, "speed_km_per_s": 3.4, "lifetime_ps": 9.4, "percent_of_heat": 3.2}, {"branch": 2, "at": "q = (0, 0, 1/5)", "equivalent_wavevectors": 2, "frequency_cm-1": 28, "speed_km_per_s": 3.3, "lifetime_ps": 8.9, "percent_of_heat": 2.9}, {"branch": 1, "at": "q = (0, 1/5, 0)", "equivalent_wavevectors": 2, "frequency_cm-1": 28, "speed_km_per_s": 3.2, "lifetime_ps": 9.2, "percent_of_heat": 2.9}, {"branch": 2, "at": "q = (1/5, 0, −1/5)", "equivalent_wavevectors": 2, "frequency_cm-1": 28, "speed_km_per_s": 3.2, "lifetime_ps": 8.8, "percent_of_heat": 2.8}, {"branch": 4, "at": "q = (0, 1/5, 1/5)", "equivalent_wavevectors": 4, "frequency_cm-1": 68, "speed_km_per_s": 4.7, "lifetime_ps": 2.4, "percent_of_heat": 2.8}], "heat_capacity_weighted_anharmonic_linewidth_percent_of_frequency": 7.0, "cubic_forces_at_classical_thermal_displacements_percent_of_harmonic": 21, "four_phonon_percent_of_heat_carrying_phonons_scattering": 16, "tunnelling_percent_of_conductivity": 48}, "structure": {"cell": {"a": 8.119, "b": 8.103, "c": 11.453, "beta": 134.83}, "sites": [["Na", "2a", 0, 0, 0], ["Sr", "4e", 0.0268, 0.246, 0.2617], ["Sr", "4e", 0.4618, 0.7454, 0.7262], ["Sb", "2b", 0.5, 0, 0], ["Sb", "2c", 0, 0, 0.5], ["Sb", "2d", 0.5, 0, 0.5], ["O", "4e", 0.015, 0.7282, 0.0391], ["O", "4e", 0.2144, 0.5352, 0.9643], ["O", "4e", 0.2393, 0.5353, 0.4667], ["O", "4e", 0.2844, 0.0373, 0.7498], ["O", "4e", 0.3039, 0.0339, 0.2721], ["O", "4e", 0.4863, 0.2499, 0.0288]], "relaxed_in": "r²SCAN", "starting_structure": "a calculated one from the Materials Project"}, "ground_state": {"method": "r²SCAN", "program": "dft", "energy_above_hull_meV_per_atom": 15, "magnetic_order": "none"}, "notes_on_the_results": {"notes": ["The direction of the lowest principal value lies 12° from the normal to b and c.", "The conductivity would be 11% higher without four-phonon scattering, and unchanged in the relaxation-time approximation.", "Our own correction for the longest sound waves, which phono3py's mesh samples poorly, gives 11% of the conductivity.", "The grains' walls are taken to scatter every phonon. The conductivity in grains includes 0.70 W/(m K) of tunnelling, which was calculated again with the walls' scattering added to the modes' widths. The values by axis within one grain include tunnelling.", "Tunnelling isn't calculated again for the mean values without four-phonon scattering and with one isotope of each element, but is held at 0.70 W/(m K).", "By the fitted force constants, the lowest optical mode at Γ is 50 cm⁻¹, with 78% of its kinetic energy on Sr (56% on Sr1 and 22% on Sr2) and 12% on O; and the lowest mode of the waves that double the cell, at q = (0, 0, 1/2), is 50 cm⁻¹, moving the atoms mostly along a, with 57% of its kinetic energy on Sr (33% on Sr1 and 24% on Sr2), 25% on Sb (10% on Sb3) and 17% on O. A mode can be low because its atoms are heavy, so these shares needn't show which atom is held most loosely.", "At 600 K its phonons are strongly damped. Heat then also shifts their frequencies, which is left out, and can change the value by a third or more.", "A separate calculation of its harmonic spectrum, by frozen waves, found no imaginary mode at its own wavevectors."]}, "run_times": {"this_property": ["Drawing of randomly displaced supercells: 9 s on 4 vCPUs (Intel Xeon).", "r²SCAN single point, 74 runs: from 11 s (120 atoms, 4 k-points) to 1.7 min (200 atoms, 4 k-points) on 16 vCPUs, summing to 61 min.", "r²SCAN DFPT permittivity and Born charges with their ground state (40 atoms, 3×3×3 k-mesh, further k-points of its own for the field's response): 26 s on 16 vCPUs (AMD EPYC).", "phono3py and FourPhonon, phonon Boltzmann transport with three-phonon scattering and randomly sampled four-phonon processes, after a fit of force constants to given forces (40 atoms, 125 three-phonon q-points): 14 min on 16 vCPUs (AMD EPYC).", "Together these used 20 vCPU-hours."]}}